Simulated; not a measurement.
{"material": "amorphous SiO₂/largely crystalline HfO₂ with an oxide layer of 50% Dy and 50% Li", "family": "dipole layers between amorphous silica and largely crystalline hafnia", "design": {"dopant": "Li", "codopant": "Dy", "share": 50}, "added_cations_1e14_per_cm2": {"Dy": 3.63, "Li": 3.63}, "method": "Learned potentials made this structure. NEP89 quenched the two films, and PET-MAD relaxed them, and then, with every mass set to 25 u, melted the middle of the stack at 5000 K, held it at 3200 K for 4.5 ps, cooled it to 1400 K in 9 ps and then to 100 K, and relaxed it. r²SCAN in our DFT code at 500 eV (PAW, Γ point, dipole correction) then relaxed it for up to 12 steps, towards 0.12 eV/Å. Atoms tagged 0 stayed where the potentials put them, and those tagged 2 moved as one body. The undoped stacks' and crystalline oxides' values were calculated beforehand in our DFT code, with the same PAW files. A threshold shift is the vacuum step of a blank, which is the same stack with a layer of HfO₂, less this stack's. The learned potential is poor for open 4f shells, so it melted Y in place of Dy, and only the DFT relaxation tells the two apart. There Dy is trivalent, with its 4f electrons held in the core, so their levels are left out of the gap.", "check_against_measurements": "This method missed its check: for six elements, differences between mean shifts were 0.32 V off, where 0.25 was allowed and predicting no change gives 0.44. That supports a large change's direction, and not its size. The other quantities are unchecked. Measured with Dy alone, in other stacks: about −0.25 V from a 1 nm cap, of which an unknown share reached the interface (Van Elshocht et al., Journal of Vacuum Science and Technology B 27, 209, 2009). No measured shift was compared for Li.", "limits": "There is no silicon channel, gate metal or fixed charge, and the layer was put at the interface by hand. The potentials have no explicit long-range electrostatics. PET-MAD's energies favour large dipoles more than r²SCAN's do, so it probably exaggerates differences between layers. The slab's free faces can set its gap. The melt's height is fixed by an assumed volume for each oxide, which the added thickness mostly repeats.", "note": "This is one small glass. Its step scatters from glass to glass by 0.6 to 1.2 V, depending on the layer, so only the mean of many is a prediction. A state's shares are as our DFT code divides it among the atoms, and another division would give other shares.", "caution": "Some of these results are doubtful; see the notes after them.", "zero_of_the_shifts": "The blank only adds HfO₂ to HfO₂, which should shift nothing, yet its vacuum step lies 0.26 ± 0.05 V from that of the stack with no layer, for an unknown cause. So the zero of these shifts is unsure by about that much, and those from the blank were mostly more negative than the measured ones.", "threshold_shift_of_all_cells_V": {"mean": -0.614, "standard_error": 0.071, "cells": 128, "mean_from_the_stack_with_no_layer": -0.349}, "r2SCAN": {"vacuum_step_hafnia_less_silica_eV": 0.168, "slab_gap_eV": 4.13, "highest_filled_state_shares": {"O": 0.95, "Si": 0.0, "Hf": 0.05, "Li": 0.0, "Dy": 0.0}, "lowest_empty_state_shares": {"O": 0.71, "Si": 0.23, "Hf": 0.0, "Li": 0.05, "Dy": 0.01}, "threshold_shift_V": -1.864, "largest_force_left_eV_per_angstrom": 0.085, "dopants": {"Dy": {"effective_coordination_number": 4.82, "oxygen_bond_angstrom": 2.246, "share_of_its_oxygens_on_Si": 0.36, "share_of_its_oxygens_on_Hf": 0.64}, "Li": {"effective_coordination_number": 2.45, "oxygen_bond_angstrom": 1.912, "share_of_its_oxygens_on_Si": 0.4, "share_of_its_oxygens_on_Hf": 0.6}}, "Si_O_Si_bridges": 45, "oxygens_on_one_Si": 6, "O_O_bonds": 0}, "structure_from_the_learned_potentials": {"cell_angstrom": [10.5, 10.5, 28.0], "elements": "O O O O O Si Si O O O O O O O Si O O Si O O O Si Si Si Si O O Si O O O Si O Si O O O O O O O Si O O O Si O Si O O Si Si O O Si O Si O O Si Si O O O Si O Si O O Si O Si O O O O Hf Hf O Hf Hf O O O O O O O O Hf O O Hf Hf O Hf O Hf Hf O O O Hf O Hf Hf O Hf O Hf O O O O Hf O Hf Hf O Hf O Hf O Hf O O O O O O O O O O O O O O O Hf Hf Hf O O O Li Li Li O O O O Li O Dy O Dy Dy O Dy", "tags": "0001000011000001111000010111010011111001001001101011111011010011100111102112122122111112222121222111112112221121221212221112111222121122212121121111111111111111", "positions_angstrom": [[8.595, 2.858, 5.101], [7.49, 2.323, 7.411], [4.572, 2.184, 7.696], [7.632, 8.037, 10.301], [8.938, 7.068, 8.352], [7.246, 3.088, 6.002], [4.482, 1.883, 6.106], [7.182, 4.684, 6.285], [7.871, 3.152, 11.666], [4.782, 0.031, 9.307], [0.291, 10.341, 7.766], [3.583, 8.041, 5.649], [9.866, 8.601, 6.059], [5.073, 6.066, 6.213], [10.054, 2.414, 5.703], [10.097, 4.637, 11.588], [1.483, 6.049, 12.46], [4.872, 1.627, 9.188], [3.699, 2.188, 10.208], [5.875, 2.416, 5.422], [7.478, 7.368, 6.251], [3.532, 6.531, 6.253], [8.811, 2.454, 8.333], [4.331, 7.955, 11.924], [6.568, 6.095, 6.788], [9.018, 3.691, 9.312], [2.223, 10.342, 10.173], [3.754, 2.251, 11.865], [2.935, 6.519, 7.774], [3.471, 4.916, 9.761], [10.207, 0.818, 5.365], [3.209, 9.513, 6.237], [3.365, 3.807, 12.199], [8.961, 8.544, 11.122], [1.02, 9.851, 12.675], [0.777, 1.722, 11.173], [8.986, 1.139, 9.221], [2.65, 5.409, 5.44], [6.499, 6.269, 8.409], [6.285, 2.105, 9.823], [4.184, 0.282, 5.861], [2.167, 3.931, 5.98], [1.081, 5.782, 9.674], [8.343, 9.506, 7.878], [10.048, 2.59, 7.313], [7.721, 6.709, 9.392], [5.36, 2.029, 12.289], [9.527, 10.202, 8.775], [5.63, 4.293, 11.048], [0.786, 3.398, 5.277], [4.15, 4.91, 11.226], [1.559, 0.429, 11.627], [9.878, 9.438, 10.127], [3.842, 8.355, 10.409], [0.494, 6.011, 11.212], [2.064, 4.099, 7.615], [3.457, 9.587, 9.427], [3.395, 8.28, 13.197], [1.741, 9.798, 5.641], [8.741, 4.218, 10.8], [8.673, 8.107, 7.083], [3.147, 9.31, 7.839], [10.0, 7.304, 11.424], [5.754, 8.63, 12.292], [7.102, 8.702, 13.237], [3.262, 2.797, 5.576], [2.335, 5.307, 8.686], [7.949, 5.573, 10.495], [6.24, 2.787, 15.18], [6.339, 2.871, 11.259], [8.339, 9.399, 12.354], [0.245, 10.005, 6.175], [3.988, 2.78, 22.832], [5.21, 2.754, 19.295], [2.188, 7.71, 18.002], [1.546, 2.779, 22.893], [9.221, 1.023, 18.605], [2.695, 4.528, 22.467], [9.196, 8.028, 20.878], [1.196, 9.58, 17.423], [0.107, 6.278, 21.368], [9.236, 9.783, 22.829], [2.894, 10.103, 18.369], [7.692, 7.253, 13.5], [5.425, 0.52, 16.97], [8.265, 0.869, 16.435], [1.723, 9.457, 15.504], [9.236, 2.783, 22.831], [6.794, 2.78, 22.886], [2.694, 1.028, 22.466], [6.475, 1.031, 21.068], [7.687, 4.848, 16.963], [7.941, 4.53, 22.46], [1.055, 6.314, 16.972], [1.546, 9.777, 22.891], [0.109, 2.78, 21.362], [9.198, 1.037, 20.875], [1.176, 2.991, 17.387], [4.401, 1.001, 18.604], [7.965, 9.84, 18.524], [2.155, 4.848, 17.933], [0.364, 1.027, 17.359], [2.695, 8.027, 22.468], [10.284, 4.566, 17.132], [6.227, 6.278, 17.54], [5.357, 6.281, 21.358], [6.471, 4.531, 21.069], [7.942, 8.029, 22.46], [10.319, 8.027, 17.126], [7.878, 2.911, 16.089], [3.948, 1.031, 20.881], [10.315, 6.292, 19.141], [6.795, 6.281, 22.884], [3.988, 9.783, 22.838], [8.994, 7.969, 18.694], [3.946, 8.034, 20.881], [3.911, 8.266, 18.811], [7.944, 1.031, 22.458], [1.223, 1.029, 21.077], [0.11, 9.778, 21.362], [7.728, 6.299, 19.018], [8.989, 4.612, 18.718], [2.98, 2.441, 18.117], [5.357, 2.78, 21.359], [7.708, 7.785, 16.892], [5.898, 6.209, 15.415], [10.465, 2.853, 19.216], [1.221, 4.531, 21.081], [1.548, 6.278, 22.899], [3.991, 6.281, 22.835], [10.417, 9.69, 19.202], [6.796, 9.781, 22.886], [4.847, 6.336, 19.19], [5.224, 9.755, 19.333], [9.192, 4.536, 20.876], [3.944, 4.534, 20.878], [9.236, 6.28, 22.84], [8.143, 2.722, 18.245], [1.223, 8.025, 21.08], [6.978, 9.834, 16.703], [5.357, 9.781, 21.363], [3.899, 4.274, 18.75], [8.923, 3.926, 14.662], [6.473, 8.031, 21.069], [4.393, 6.329, 11.895], [1.738, 0.413, 14.336], [1.422, 1.914, 9.5], [5.831, 1.22, 14.36], [2.463, 6.61, 15.485], [5.088, 8.099, 17.173], [5.003, 4.675, 17.255], [2.905, 1.074, 12.541], [5.266, 4.327, 15.484], [10.486, 6.304, 14.962], [1.266, 7.939, 13.879], [6.645, 9.536, 14.589], [0.46, 4.337, 14.024], [8.263, 6.127, 15.167], [1.39, 3.032, 15.41], [4.322, 7.599, 15.175]]}, "structure_after_r2SCAN": {"cell_angstrom": [10.5, 10.5, 28.0], "elements": "O O O O O Si Si O O O O O O O Si O O Si O O O Si Si Si Si O O Si O O O Si O Si O O O O O O O Si O O O Si O Si O O Si Si O O Si O Si O O Si Si O O O Si O Si O O Si O Si O O O O Hf Hf O Hf Hf O O O O O O O O Hf O O Hf Hf O Hf O Hf Hf O O O Hf O Hf Hf O Hf O Hf O O O O Hf O Hf Hf O Hf O Hf O Hf O O O O O O O O O O O O O O O Hf Hf Hf O O O Li Li Li O O O O Li O Dy O Dy Dy O Dy", "tags": "0001000011000001111000010111010011111001001001101011111011010011100111102112122122111112222121222111112112221121221212221112111222121122212121121111111111111111", "positions_angstrom": [[8.595, 2.858, 5.101], [7.49, 2.323, 7.411], [4.572, 2.184, 7.696], [7.698, 8.056, 10.279], [8.938, 7.068, 8.352], [7.246, 3.088, 6.002], [4.482, 1.883, 6.106], [7.182, 4.684, 6.285], [7.873, 3.157, 11.632], [4.848, 0.009, 9.265], [0.291, 10.341, 7.766], [3.583, 8.041, 5.649], [9.866, 8.601, 6.059], [5.073, 6.066, 6.213], [10.054, 2.414, 5.703], [10.13, 4.642, 11.481], [1.678, 5.969, 12.179], [4.904, 1.606, 9.173], [3.706, 2.136, 10.183], [5.875, 2.416, 5.422], [7.478, 7.368, 6.251], [3.532, 6.531, 6.253], [8.811, 2.454, 8.333], [4.427, 7.885, 11.747], [6.568, 6.095, 6.788], [8.968, 3.722, 9.271], [2.319, 10.246, 10.192], [3.78, 2.153, 11.855], [2.935, 6.519, 7.774], [3.413, 4.885, 9.797], [10.207, 0.818, 5.365], [3.209, 9.513, 6.237], [3.347, 3.706, 12.217], [9.043, 8.544, 11.105], [0.947, 9.785, 12.558], [0.908, 1.717, 11.141], [8.98, 1.139, 9.221], [2.65, 5.409, 5.44], [6.499, 6.269, 8.409], [6.31, 2.111, 9.785], [4.184, 0.282, 5.861], [2.167, 3.931, 5.98], [1.016, 5.791, 9.519], [8.343, 9.506, 7.878], [10.048, 2.59, 7.313], [7.725, 6.717, 9.394], [5.376, 1.952, 12.223], [9.527, 10.202, 8.775], [5.584, 4.236, 11.044], [0.786, 3.398, 5.277], [4.104, 4.846, 11.257], [1.6, 0.365, 11.604], [9.943, 9.425, 10.086], [4.017, 8.234, 10.212], [0.541, 6.002, 11.082], [2.064, 4.099, 7.615], [3.534, 9.548, 9.396], [3.456, 8.351, 12.918], [1.741, 9.798, 5.641], [8.729, 4.229, 10.772], [8.673, 8.107, 7.083], [3.147, 9.31, 7.839], [10.109, 7.308, 11.352], [5.875, 8.423, 12.208], [7.257, 8.607, 13.091], [3.262, 2.797, 5.576], [2.335, 5.307, 8.686], [7.929, 5.586, 10.505], [6.544, 2.597, 14.817], [6.344, 2.839, 11.245], [8.382, 9.491, 12.251], [0.245, 10.005, 6.175], [4.363, 2.556, 22.34], [5.542, 2.542, 18.8], [2.511, 7.485, 17.609], [1.922, 2.556, 22.4], [9.509, 0.77, 18.138], [3.071, 4.305, 21.975], [9.571, 7.805, 20.386], [1.534, 9.361, 17.073], [0.482, 6.054, 20.876], [9.612, 9.56, 22.336], [3.199, 9.864, 18.081], [8.039, 7.226, 13.182], [5.568, 0.353, 16.476], [8.424, 0.588, 16.159], [2.083, 9.4, 15.192], [9.611, 2.56, 22.338], [7.17, 2.557, 22.393], [3.07, 0.805, 21.974], [6.851, 0.808, 20.575], [8.008, 4.607, 16.507], [8.317, 4.307, 21.967], [1.365, 6.092, 16.57], [1.921, 9.554, 22.399], [0.484, 2.557, 20.87], [9.574, 0.813, 20.382], [1.478, 2.745, 16.94], [4.663, 0.807, 18.184], [8.292, 9.56, 18.214], [2.488, 4.595, 17.425], [0.642, 0.787, 16.897], [3.07, 7.804, 21.976], [10.614, 4.304, 16.642], [6.563, 6.031, 17.085], [5.732, 6.058, 20.866], [6.846, 4.308, 20.576], [8.318, 7.806, 21.968], [10.657, 7.842, 16.649], [8.197, 2.66, 15.666], [4.323, 0.808, 20.388], [10.689, 6.06, 18.623], [7.17, 6.058, 22.392], [4.364, 9.56, 22.346], [9.336, 7.728, 18.233], [4.322, 7.811, 20.389], [4.238, 8.044, 18.357], [8.32, 0.808, 21.966], [1.599, 0.806, 20.584], [0.486, 9.555, 20.869], [8.079, 6.047, 18.571], [9.334, 4.37, 18.252], [3.288, 2.217, 17.645], [5.733, 2.557, 20.867], [8.023, 7.558, 16.495], [6.235, 6.008, 14.948], [10.814, 2.627, 18.733], [1.597, 4.308, 20.589], [1.923, 6.055, 22.406], [4.366, 6.058, 22.342], [10.743, 9.472, 18.75], [7.171, 9.558, 22.394], [5.197, 6.11, 18.708], [5.647, 9.537, 18.773], [9.568, 4.313, 20.383], [4.319, 4.311, 20.386], [9.612, 6.056, 22.347], [8.474, 2.514, 17.824], [1.599, 7.801, 20.587], [7.095, 9.533, 16.555], [5.732, 9.558, 20.87], [4.228, 4.057, 18.263], [9.23, 3.698, 14.236], [6.848, 7.808, 20.577], [4.442, 6.261, 11.908], [1.802, 0.622, 14.387], [1.718, 1.986, 9.561], [5.799, 0.937, 14.693], [2.774, 6.511, 15.106], [5.418, 7.892, 16.714], [5.311, 4.462, 16.762], [2.948, 0.965, 12.516], [5.618, 4.17, 14.999], [10.79, 6.06, 14.616], [1.442, 7.9, 13.701], [6.711, 9.279, 14.467], [0.773, 4.099, 13.656], [8.58, 5.885, 14.728], [1.648, 2.613, 14.943], [4.655, 7.433, 14.71]]}, "notes_on_the_results": {"known_limit": "Where our DFT code holds a lanthanide's 4f shell in the core, it uses pslibrary's PAW files with an added f projector. That projector was set by agreement with VASP, so a repeat in VASP isn't wholly independent. "}, "run_times": ["melt and quench of 2 cells with the learned potential PET-MAD, 64 runs (160 atoms): 2,082 to 7,195 s each on 4 vCPUs (AMD EPYC, Intel Xeon).", "r²SCAN relaxation in our DFT code, 128 runs (160 atoms): 103 to 866 s each on 16 vCPUs (AMD EPYC, Intel Xeon).", "HSE06 single point in our DFT code, 4 runs (160 atoms): 633 to 886 s each on 16 vCPUs (AMD EPYC, Intel Xeon)."]}